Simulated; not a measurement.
{"formula": "Ag2TeSeS2", "space_group": "Cc", "property": "spin–orbit splittings at the band edges", "method": {"name": "r²SCAN with spin–orbit coupling", "program": "dft", "known_error": "In our tests on 11 semiconductors with no atom heavier than tellurium, r²SCAN's split-off energies were typically 5% under the measured ones (in Carrier and Wei, arXiv:cond-mat/0403409), while its gaps are usually too narrow, and its spin splittings have had only one test against measurement (Sakano et al., arXiv:1205.3005)."}, "notes": ["The bands, and so the gap, were made self-consistent with spin–orbit coupling, with no atom moved.", "Coordinates of k are in the reciprocal axes of the conventional cell.", "The remaining notes are on the crystal's structure and ground state.", "r²SCAN puts Cu's and Ag's filled d levels too high, so such a compound's gap is typically 0.6 to 1.1 eV too narrow, and can close."], "values": {"r²SCAN_gap_without_the_coupling_eV": 1.26, "r²SCAN_gap_with_the_coupling_eV": 1.21, "valence_top_at": "near k = (0.04, 0, 0.04)", "conduction_bottom_at": "near k = (0.05, 0, 0.06)", "valence_spin_splitting_meV": 16, "valence_spin_splitting_coefficient_α_eV_Å": 0.13, "conduction_spin_splitting_meV": 41, "conduction_spin_splitting_coefficient_α_eV_Å": 0.27}, "structure": {"cell": {"a": 6.891, "b": 11.704, "c": 7.999, "beta": 114.38}, "sites": [["Ag", "4a", 0, 0.0233, 0], ["Ag", "4a", 0.0438, 0.3038, 0.5671], ["Te", "4a", 0.0245, 0.355, 0.0445], ["Se", "4a", 0.4741, 0.3, 0.7472], ["S", "4a", 0.4052, 0.3791, 0.1931], ["S", "4a", 0.4151, 0.0168, 0.159]], "relaxed_in": "r²SCAN", "starting_structure": "a calculated one from the Open Quantum Materials Database"}, "ground_state": {"method": "r²SCAN", "program": "dft", "energy_above_hull_meV_per_atom": 1, "magnetic_order": "none"}, "notes_on_the_results": {"notes": ["Without the coupling, neither edge is a threefold level that lies clear of the other bands, so no split-off energy is given.", "Spins at the valence edge: the band's two branches lie 16 meV apart. The edge lies 0.065 Å⁻¹ from Γ, where time reversal makes them meet, and 2.6 meV higher than the band there. Near Γ they part by 2αk, with a linear coefficient α of 0.13 eV Å roughly along [2 0 1], 0.10 along [0 1 0], and next to nothing at right angles to both. The spins turn the opposite way to k as k goes round the point, in Dresselhaus's pattern. Their component along any one axis makes up at most 62% of their squared length, with each direction of k weighted by its splitting squared. Rashba's pattern makes up 3% of the spins' squared length, with the same weights.", "Spins at the conduction edge: the band's two branches lie 41 meV apart. The edge lies 0.089 Å⁻¹ from Γ, where time reversal makes them meet, and 16 meV lower than the band there. Near Γ they part by 2αk, with a linear coefficient α of 0.27 eV Å along [3 0 2], 0.11 along [0 1 0], and next to nothing at right angles to both. The spins mix Rashba's pattern with Dresselhaus's. Their component along any one axis makes up at most 86% of their squared length, with each direction of k weighted by its splitting squared. Rashba's pattern makes up 19% of the spins' squared length, with the same weights."]}, "run_times": {"this_property": ["r²SCAN+SOC single point with band energies (12 atoms, 32 k-points, with a search for the band edges over many further k-points): 60 s on 16 vCPUs (AMD EPYC)."]}}